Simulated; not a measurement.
{"material": "amorphous AlN", "defect": "Al vacancy", "method": "These results are calculated by density functional theory, in the hybrid HSE06 unless a key names another functional. The film is modelled by 6 periodic cells, with no surface, which were chosen from 12 for a low energy and a wide gap. First the learned potential PET-MAD-S 1.6 quenched them from the melt at about 100 K/ps, with springs to keep hot anions from pairing. r²SCAN then aged each by keeping whichever of over 100 local disturbances lowered it, and r²SCAN+rVV10 relaxed it to zero stress. Plain r²SCAN then relaxed its atoms once more. Each site is a random Al atom of a cell. The film only relaxes about the defect, and isn't melted or annealed with it. The search can move the defect by a bond or more, and to another place at each charge. Our plane-wave PAW DFT code relaxed each charge at fixed volume and spin, first in r²SCAN (500 eV) from distorted starts and from the neighbouring charges' structures, and then in HSE06 (450 eV) from the best of those, at the k-point (¼, ¼, ¼), with Γ too for the band edges. Spin–orbit coupling and zero-point motion are left out. Charged cells have Kumagai and Oba's correction, and vertical levels that of Gake et al., both in our own code, with the film's dielectric constants from perturbation theory in r²SCAN, at Γ in one to three of its cells.", "known_error": "In our tests, mostly on vacancies, H and main-group guests in oxides and nitrides, a site's thermodynamic level in HSE06 moved by 0.05 eV in VASP at the same structures (root mean square), by 0.2 in a cell four times as large, and by 0.2 with 60% more starts, which moved a mean of six sites by 0.1. Most hardly moved, and a few by 1 eV or more. Those starts moved HSE06's vertical levels by 0.4 eV, and formation energies in both HSE06 and r²SCAN by 0.2, apart from two sites in Si₃N₄. Where we compared them, HSE06's gaps of such cells lay from about 1.5 eV under measured ones (SiO₂ and AlN) to about 1 over (Nb₂O₅), so whether a level near an edge is in a real film's gap isn't settled.", "check_against_measurements": "We found no measured level of an identified defect in an amorphous nitride. In HSE06, eleven vertical levels in amorphous oxides were 0.9 eV from measured absorption, photoemission and detrapping energies (root mean square), which misses our bar of 0.6, though an absorption also has the attraction that these leave out. The error in a change was 1.2 eV, against 2.1 for predicting none. HSE06's thermodynamic levels in two silicate glasses failed against redox potentials in melts: under 80% of pairs were in order, and changes were worse than predicting none. A melt compensates each charge and these cells don't, and the errors follow the defect's charge, by about 1 eV for each unit.", "definitions": "A level is the Fermi level at which two relaxed charges are equal in energy, whatever barrier lies between them. A vertical level keeps the atoms of its first charge, and has no attraction between electron and hole. Each method's edges are its own highest filled and lowest empty levels of the same cell with nothing added. They can be tail states, and they and the film's own traps can lie on the miscoordinated atoms that a fast quench leaves. U is the level at which a charge gains an electron less that at which it loses one. It is given only at sites where every carrier is on or beside the defect, so its mean needn't be the difference of the mean levels. A carrier counts as spread if under about half of it lies in a sphere of 15 atoms' volume. So small a cell can't hold a shallow, hydrogen-like state. A state with no unpaired electron is spin-restricted. Each method has its own state of each charge, which is the lowest that it found, except that one with a spread carrier has to be 0.7 eV lower to count, and one with a carrier trapped elsewhere 0.5 eV. Charges that weren't tried can be lower, as the film itself can trap further carriers. A bond is any contact within 0.45 Å of the covalent radii's sum that no third atom bridges at over 80°. Formation energies have the Fermi level at the method's own valence edge, and exchange atoms with fcc Al. They leave out what the glass itself gained, where undoing the defect shows a gain. An atom's spin or share is that in its Voronoi cell.", "charges_tried": ["−1", "−2", "−3"], "site": "1 of 6", "place_angstrom": [7.62, 1.52, 7.86], "bonds_of_the_Al_that_was_there_in_r2scan": "N at 1.84, N at 1.87, N at 1.89, N at 1.93 Å", "the_host_cells_atoms_by_number_of_bonds_in_r2scan": {"Al": {"3": 3, "4": 49, "5": 2}, "N": {"3": 2, "4": 51, "5": 1}}, "structure_before_relaxing_made_from_the_r2scan_host": {"lattice_angstrom": [[10.972, -0.127, -0.09], [-0.129, 10.337, -0.141], [-0.092, -0.14, 10.443]], "positions_angstrom": {"Al1": [5.47, 5.63, 4.34], "Al2": [7.01, 1.34, 4.86], "Al3": [6.74, 2.03, 1.72], "Al4": [10.19, 6.32, 4.29], "Al5": [3.84, 8.6, 9.27], "Al6": [10.75, 4.83, 9.37], "Al7": [0.8, 8.57, 9.4], "Al8": [9.38, 4.44, 1.67], "Al9": [1.65, 6.93, 5.14], "Al10": [2.84, 5.23, 2.66], "Al11": [7.05, 6.81, 0.55], "Al12": [7.99, 4.62, 7.83], "Al13": [0.64, 9.15, 3.95], "Al14": [5.4, 4.92, 1.94], "Al15": [9.89, 7.21, 7.39], "Al16": [5.3, 0.27, 7.46], "Al17": [8.82, 9.22, 3.79], "Al18": [3.38, 9.88, 4.87], "Al19": [5.1, 5.78, 8.97], "Al20": [0.51, 3.76, 3.93], "Al21": [2.85, 6.71, 0.05], "Al22": [0.71, 2.56, 0.64], "Al23": [5.67, 0.58, 10.02], "Al24": [2.01, 1.23, 3.03], "Al25": [10.78, 9.93, 0.9], "Al26": [3.81, 2.55, 0.87], "Al27": [4.61, 7.52, 6.63], "Al28": [10.83, 4.55, 6.49], "Al29": [7.0, 8.49, 8.48], "Al30": [8.34, 4.03, 4.35], "Al31": [1.98, 2.13, 6.27], "Al32": [9.34, 7.15, -0.18], "Al33": [4.79, 7.89, 2.25], "Al34": [5.08, 0.34, 2.57], "Al35": [6.36, 3.67, 9.68], "Al36": [7.57, 9.3, 1.2], "Al37": [2.52, 3.76, 8.76], "Al38": [2.58, 9.75, 1.14], "Al39": [0.64, 7.19, 1.79], "Al40": [4.37, 2.76, 3.86], "Al41": [7.81, 6.54, 2.83], "Al42": [3.14, 4.66, 5.68], "Al43": [10.6, 0.41, 8.47], "Al44": [9.1, 2.41, 10.29], "Al45": [0.74, 9.64, 6.51], "Al46": [8.67, 9.6, 6.28], "Al47": [2.26, 6.15, 7.94], "Al48": [7.73, 6.75, 5.73], "Al49": [2.4, 0.83, 9.16], "Al50": [5.85, 8.85, 4.79], "Al51": [9.99, 1.54, 5.62], "Al52": [9.47, 1.6, 2.7], "Al53": [5.18, 3.38, 6.76], "N54": [8.71, 6.1, 1.23], "N55": [3.77, 8.3, 0.71], "N56": [3.51, 0.99, 1.84], "N57": [4.13, 0.13, 9.01], "N58": [1.88, 8.89, 5.3], "N59": [8.19, 7.98, 7.05], "N60": [5.94, 7.04, 5.39], "N61": [6.19, 1.79, 6.59], "N62": [10.28, 0.98, 10.23], "N63": [6.8, 0.02, 8.61], "N64": [6.06, 4.54, 7.99], "N65": [1.33, 0.89, 7.56], "N66": [0.32, 3.02, 5.7], "N67": [9.24, 0.91, 7.22], "N68": [8.5, 4.9, 6.07], "N69": [7.76, 8.08, 10.09], "N70": [6.0, 5.39, 0.2], "N71": [1.4, 10.07, 10.19], "N72": [8.68, 7.36, 4.2], "N73": [1.93, 4.93, 4.28], "N74": [0.96, 4.72, 8.14], "N75": [0.52, 7.38, 3.55], "N76": [1.17, 9.91, 2.4], "N77": [2.24, 7.64, 8.94], "N78": [10.5, 3.85, 0.26], "N79": [7.4, 9.87, 4.85], "N80": [2.93, 1.44, 4.68], "N81": [0.0, 6.48, 6.11], "N82": [4.41, 6.22, 2.89], "N83": [2.27, 2.5, 10.09], "N84": [6.92, 4.95, 3.31], "N85": [10.84, 8.04, 0.34], "N86": [8.68, 2.14, 4.41], "N87": [3.38, 5.31, 9.24], "N88": [8.44, 2.71, 1.56], "N89": [4.63, 9.35, 6.15], "N90": [3.94, 3.73, 2.26], "N91": [9.92, 4.64, 3.47], "N92": [5.26, 7.59, 8.43], "N93": [9.4, 5.9, 8.72], "N94": [4.79, 4.11, 5.09], "N95": [5.9, 1.79, 3.42], "N96": [3.23, 3.27, 7.09], "N97": [8.01, 3.02, 8.94], "N98": [3.1, 6.41, 6.32], "N99": [10.26, 9.9, 5.0], "N100": [9.12, 10.03, 2.12], "N101": [0.51, 2.34, 2.6], "N102": [4.54, 9.26, 3.49], "N103": [6.39, 0.22, 1.23], "N104": [1.79, 5.93, 1.28], "N105": [6.67, 7.82, 2.07], "N106": [5.6, 2.51, 0.18], "N107": [10.71, 8.84, 7.85]}}, "gap_in_hse06_ev": 3.72, "gap_in_r2scan_ev": 2.96, "levels": [{"charges": "−1/−2", "above_valence_edge_in_hse06_ev": 1.43, "below_conduction_edge_in_hse06_ev": 2.3, "above_valence_edge_in_r2scan_ev": 0.84}, {"charges": "−2/−3", "above_valence_edge_in_hse06_ev": 2.0, "below_conduction_edge_in_hse06_ev": 1.72, "above_valence_edge_in_r2scan_ev": 1.45}], "vertical_levels": [{"from_charge": "−1", "to_charge": "−2", "above_valence_edge_in_hse06_ev": 2.28, "below_conduction_edge_in_hse06_ev": 1.45}, {"from_charge": "−2", "to_charge": "−3", "above_valence_edge_in_hse06_ev": 3.04, "below_conduction_edge_in_hse06_ev": 0.69}, {"from_charge": "−3", "to_charge": "−2", "above_valence_edge_in_hse06_ev": 1.15, "below_conduction_edge_in_hse06_ev": 2.57}], "u_by_charge_in_hse06_ev": {"−2": 0.58}, "states_in_hse06": [{"charge": "−1", "unpaired_electrons": 2, "carriers": "on or beside the defect", "lowest_of_the_charges_tried_at_fermi_levels": "below 1.43 eV", "formation_energy_in_r2scan_ev": 8.27, "correction_included_in_hse06_ev": 0.3, "atoms_with_most_spin": [{"atom": "N61", "spin": 0.85, "from_where_the_vacancy_was_made_angstrom": 2.3, "bonds": "Al at 1.90, Al at 1.94, Al at 2.00 Å"}, {"atom": "N67", "spin": 0.8, "from_where_the_vacancy_was_made_angstrom": 2.0, "bonds": "Al at 1.88, Al at 1.88, Al at 1.91 Å"}], "other_minima": [{"uncorrected_energy_over_this_in_hse06_ev": -0.25, "unpaired_electrons": 0, "carriers": "some trapped elsewhere in the film"}, {"uncorrected_energy_over_this_in_hse06_ev": -0.22, "unpaired_electrons": 2, "carriers": "some trapped elsewhere in the film"}, {"uncorrected_energy_over_this_in_hse06_ev": 0.15, "unpaired_electrons": 0}], "unpaired_electrons_tried_in_either_method": [0, 2], "starts": {"HSE06": 5, "r²SCAN": 23}, "largest_force_ev_per_angstrom": 0.036, "relaxed_positions_of_atoms_that_moved_over_0.15_angstrom": {"Al6": [10.31, 4.57, 9.22], "Al17": [8.86, 9.31, 4.04], "Al23": [5.84, 0.56, 9.89], "Al29": [6.92, 8.31, 8.53], "Al35": [6.56, 3.68, 9.67], "Al43": [10.72, 0.38, 8.54], "Al46": [7.95, 9.88, 6.82], "N61": [5.85, 1.73, 6.41], "N63": [6.82, -0.16, 8.37], "N67": [9.42, 0.83, 7.24], "N74": [0.8, 4.67, 8.17], "N79": [7.33, 9.92, 4.98], "N97": [8.36, 3.41, 9.04], "N99": [10.4, 10.08, 4.91], "N106": [5.72, 2.5, 0.09]}}, {"charge": "−2", "unpaired_electrons": 1, "carriers": "on or beside the defect", "lowest_of_the_charges_tried_at_fermi_levels": "above 1.43 eV and below 2.00 eV", "formation_energy_in_r2scan_ev": 9.1, "correction_included_in_hse06_ev": 1.02, "Al_atoms_that_moved_over_1.2_angstrom_and_may_have_moved_the_defect": 1, "atoms_with_most_spin": [{"atom": "N67", "spin": 0.79, "from_where_the_vacancy_was_made_angstrom": 2.0, "bonds": "Al at 1.88, Al at 1.89, Al at 1.92 Å"}], "unpaired_electrons_tried_in_either_method": [1], "starts": {"HSE06": 3, "r²SCAN": 12}, "largest_force_ev_per_angstrom": 0.009, "relaxed_positions_of_atoms_that_moved_over_0.15_angstrom": {"Al12": [7.48, 3.59, 7.33], "Al17": [8.86, 9.27, 4.08], "Al23": [5.87, 0.57, 9.91], "Al28": [10.65, 4.54, 6.53], "Al29": [6.93, 8.28, 8.56], "Al32": [9.41, 7.24, -0.08], "Al43": [10.75, 0.4, 8.56], "Al46": [7.98, 9.85, 6.87], "Al53": [4.95, 3.31, 6.71], "N61": [6.16, 1.92, 6.5], "N63": [6.87, -0.22, 8.43], "N64": [5.86, 4.33, 7.97], "N67": [9.43, 0.84, 7.25], "N68": [8.43, 4.7, 6.1], "N79": [7.35, 9.91, 5.02], "N85": [10.85, 8.18, 0.47], "N93": [9.85, 6.26, 8.89], "N99": [10.41, 10.06, 4.93]}}, {"charge": "−3", "unpaired_electrons": 0, "lowest_of_the_charges_tried_at_fermi_levels": "above 2.00 eV", "formation_energy_in_r2scan_ev": 10.55, "correction_included_in_hse06_ev": 2.05, "Al_atoms_that_moved_over_1.2_angstrom_and_may_have_moved_the_defect": 1, "unpaired_electrons_tried_in_either_method": [0], "starts": {"HSE06": 2, "r²SCAN": 7}, "largest_force_ev_per_angstrom": 0.009, "relaxed_positions_of_atoms_that_moved_over_0.15_angstrom": {"Al12": [7.51, 3.5, 7.36], "Al17": [8.87, 9.28, 4.08], "Al19": [5.03, 5.65, 8.94], "Al23": [5.85, 0.57, 9.92], "Al28": [10.62, 4.52, 6.51], "Al29": [6.93, 8.29, 8.55], "Al46": [8.01, 9.96, 6.9], "Al53": [4.95, 3.32, 6.72], "N61": [6.16, 1.92, 6.51], "N63": [6.84, -0.21, 8.45], "N64": [5.86, 4.32, 7.98], "N68": [8.44, 4.67, 6.12], "N79": [7.35, 9.92, 5.02], "N85": [10.85, 8.18, 0.46], "N93": [9.82, 6.27, 8.87], "N96": [3.1, 3.31, 7.03], "N97": [8.07, 3.18, 9.05], "N99": [10.43, 10.05, 4.87]}}]}